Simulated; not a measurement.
{"formula": "MgGaAlTe2Se2", "space_group": "P1", "property": "electric field gradients and quadrupole couplings", "method": {"name": "r²SCAN+rVV10", "program": "dft", "known_error": "In our tests on 74 crystals, 83 quadrupole couplings of various elements lay typically 10% from the measured ones, and within 25% four times in five, though small ones can be far off."}, "notes": ["The gradients are for atoms at rest. Vzz is the tensor's principal value of largest size. A coupling is the size of eQVzz/h, for the isotope's tabulated quadrupole moment Q (Stone, IAEA, INDC(NDS)-0833, 2021). A site's number counts its element's sites in the structure's order.", "Spin–orbit coupling is left out, which can move the gradients at and beside Te. In our tests it moved some heavy elements' by next to nothing, and Bi's in Bi₂Se₃ by over half.", "The remaining notes are on the crystal's structure and ground state.", "The gap in r²SCAN+rVV10 is typically 20 to 30% too narrow, by our tests."], "caution": "Some of these results are doubtful; see the notes after them.", "structure": {"cell": {"a": 5.929, "b": 5.993, "c": 6.935, "alpha": 114.31, "beta": 114.51, "gamma": 90.22}, "sites": [["Mg", "1a", 0, 0, 0], ["Ga", "1a", 0.5007, 0.4612, 0.0058], ["Al", "1a", 0.7255, 0.2263, 0.5034], ["Te", "1a", 0.1303, 0.5826, 0.7235], ["Te", "1a", 0.8858, 0.8428, 0.2822], ["Se", "1a", 0.3891, 0.3687, 0.2694], ["Se", "1a", 0.5996, 0.1052, 0.7407]], "relaxed_in": "r²SCAN+rVV10", "starting_structure": "a calculated one from the Open Quantum Materials Database"}, "values": {"sites": {"Mg": {"Vzz_1e21_V_per_m2": 0.53, "asymmetry": 0.48, "isotope": "25Mg", "quadrupole_coupling_size_MHz": 2.57, "highest_NQR_line_MHz": 0.741}, "Ga": {"Vzz_1e21_V_per_m2": -0.78, "asymmetry": 0.49, "isotope": "69Ga", "quadrupole_coupling_size_MHz": 3.23, "highest_NQR_line_MHz": 1.68}, "Al": {"Vzz_1e21_V_per_m2": 0.48, "asymmetry": 0.57, "Vzz_axis": "at 78° to its shortest bond (to Se)", "isotope": "27Al", "quadrupole_coupling_size_MHz": 1.69, "highest_NQR_line_MHz": 0.481}, "Te1": {"Vzz_1e21_V_per_m2": -29.3, "asymmetry": 0.89}, "Te2": {"Vzz_1e21_V_per_m2": -27.8, "asymmetry": 0.93}, "Se1": {"Vzz_1e21_V_per_m2": -18.0, "asymmetry": 0.94}, "Se2": {"Vzz_1e21_V_per_m2": -17.1, "asymmetry": 0.94}}}, "ground_state": {"method": "r²SCAN+rVV10", "program": "dft", "energy_above_hull_meV_per_atom": 45, "magnetic_order": "none"}, "notes_on_the_results": {"notes": ["By Löwdin's projections, Al's p orbital along the axis of Vzz holds 0.61 electrons, and the two across it 0.58 each on average. These counts move charge from anions to cations, so they compare only between sites with like neighbours, and to about 0.03 electron. In our tests an imbalance of under 0.2 electron followed the gradient poorly.", "Where the asymmetry is near 1, Vzz's sign and axis say little."]}, "run_times": {"this_property": ["r²SCAN+rVV10 single point with electric field gradients (7 atoms, 240 k-points): 14 s on 16 vCPUs (AMD EPYC).", "r²SCAN+rVV10 single point (7 atoms, 240 k-points): 23 s on 16 vCPUs (AMD EPYC).", "Together these used 9.9 vCPU-minutes."]}}